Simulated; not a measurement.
{"formula": "Y2Pt3CuGa4", "space_group": "P-4m2", "property": "relaxed structure and formation energy", "method": {"name": "r²SCAN", "program": "dft", "known_error": "On alloys and other crystals with few anions or none in our tests, it missed measured formation enthalpies by 0.05 eV per atom and volumes by 1.5% on average. Its competing phases and elements may have used any of our builds. Put on one zero, their energies agreed within 0.13 meV per atom in nine of ten, but about one magnetic run in fifty ended in another state."}, "notes": ["A learned potential took the relaxation's first steps, and DFT finished it. No distortion of lower symmetry was looked for, except any that an order of spins or orbitals brings, so the crystal may be unstable against one.", "The values with spin–orbit coupling rest on a further run, with no atom moved. All the others leave it out.", "The hull is built from a list of measured and predicted phases of these elements, in the same method. Most of those were relaxed by a learned potential and then loosely by DFT, which in a few left the potential's cell as it was.", "In our tests the cohesive energies of 22 transition metals missed by 0.4 eV per atom on average, and a compound carries its elements' errors in proportion.", "The states at the Fermi level are averaged over about 0.1 eV.", "A label such as Pt1 counts that element's sites, in the structure's order.", "The formation energy is relative to hcp Y (ferromagnetic in r²SCAN, unlike the real metal; the moments lower that metal by about 40 meV per Y atom), fcc Pt, fcc Cu and α-Ga.", "Our list of phases has no other structure of this formula, so none was compared."], "values": {"formation_energy_eV_per_atom": -0.913, "energy_above_hull_meV_per_atom": 24, "cohesive_energy_eV_per_atom": 4.97, "band_gap_eV": 0.0, "states_at_fermi_level_per_eV_per_atom": 0.52, "unenhanced_sommerfeld_coefficient_mJ_per_K2_per_mol_of_atoms": 1.22, "density_g_per_cm3": 10.15, "volume_Å3_per_atom": 18.09, "magnetic_order": "none", "formation_energy_with_spin_orbit_eV_per_atom": -0.903, "band_gap_with_spin_orbit_eV": 0.0, "states_at_fermi_level_with_spin_orbit_per_eV_per_atom": 0.5, "dimensions_of_bonding": 3, "is_polar": false, "nearest_neighbours_Å": {"Pt–Ga": 2.45, "Cu–Ga": 2.48, "Y–Pt": 3.14}, "neighbours": {"Y": "6 Pt (4 at 3.14 and 2 at 3.37 Å), 8 Ga (4 at 3.19 and 4 at 3.35 Å) and 2 Cu at 3.37 Å", "Pt1": "4 Ga at 2.48 Å, 4 Cu at 2.92 Å and 4 Y at 3.37 Å [distorted cuboctahedron]", "Pt2": "5 Ga (1 at 2.45 and 4 at 2.54 Å) and 4 Y at 3.14 Å", "Cu": "4 Ga at 2.48 Å, 4 Pt at 2.92 Å and 4 Y at 3.37 Å [distorted cuboctahedron]", "Ga1 and Ga2": "4 Pt at 2.54 Å, 4 Ga at 2.92 Å and 4 Y at 3.35 Å [distorted cuboctahedron]", "Ga3": "3 Pt (1 at 2.45 and 2 at 2.48 Å), 2 Cu at 2.48 Å and 4 Y at 3.19 Å"}, "lowest_mixture_of_other_formulas": [{"formula": "Y4Pt7Ga6", "space_group": "Im-3m", "share_of_atoms": 0.468, "formation_energy_eV_per_atom": -1.127, "structure_is_from": "our own calculations"}, {"formula": "YPtGa2", "space_group": "Cmcm", "share_of_atoms": 0.29, "formation_energy_eV_per_atom": -1.015, "structure_is_by_analogy": true}, {"formula": "YPt2Ga4", "space_group": "Pnma", "share_of_atoms": 0.122, "formation_energy_eV_per_atom": -0.869, "structure_is_from": "Alexandria"}, {"formula": "Cu5Ga", "space_group": "P-62m", "share_of_atoms": 0.12, "formation_energy_eV_per_atom": -0.075, "structure_is_by_analogy": true}], "energy_above_that_mixture_meV_per_atom": 24}, "structure": {"cell": {"a": 4.13, "c": 10.608}, "sites": [["Y", "2g", 0, 0.5, 0.2511], ["Pt", "1a", 0, 0, 0], ["Pt", "2g", 0, 0.5, 0.6392], ["Cu", "1b", 0.5, 0.5, 0], ["Ga", "1c", 0.5, 0.5, 0.5], ["Ga", "1d", 0, 0, 0.5], ["Ga", "2g", 0, 0.5, 0.8706]], "relaxed_in": "r²SCAN", "before_relaxation": {"source": "a calculated one from the Alexandria database", "space_group": "P-4m2", "cell": {"a": 4.124, "c": 10.905}, "sites": [["Y", "2g", 0, 0.5, 0.2497], ["Pt", "1a", 0, 0, 0], ["Pt", "2g", 0, 0.5, 0.6413], ["Cu", "1b", 0.5, 0.5, 0], ["Ga", "1c", 0.5, 0.5, 0.5], ["Ga", "1d", 0, 0, 0.5], ["Ga", "2g", 0, 0.5, 0.8695]]}}, "notes_on_the_results": {"notes": ["No lower state came from starting with parallel or opposed spins."]}, "run_times": {"relaxation_and_ground_state": ["The learned potential PET-MAD, first guess at the structure, which DFT may not use (10 atoms): 10 s on 4 vCPUs (AMD EPYC).", "r²SCAN single point, 8 runs (10 atoms): from 12 s (196 k-points, light settings) to 29 s (196 k-points, spin-polarised, light settings) on 4 vCPUs (AMD EPYC), summing to 2.7 min.", "r²SCAN single point, 4 runs (20 atoms, spin-polarised, light settings): from 17 s (98 k-points) to 24 s (108 k-points) on 16 vCPUs (AMD EPYC), summing to 82 s.", "r²SCAN relaxation (10 atoms, 200 k-points, 6 steps): 36 s on 4 vCPUs (AMD EPYC).", "r²SCAN single point with band energies (10 atoms, 256 k-points, bands at 126 k-points): 17 s on 16 vCPUs (AMD EPYC).", "r²SCAN single point with density of states (10 atoms, 147 k-points, 1,176-point k-mesh for the density of states): 31 s on 4 vCPUs (AMD EPYC).", "r²SCAN+SOC single point with density of states (10 atoms, 147 k-points, 1,176-point k-mesh for the density of states): 37 s on 16 vCPUs (AMD EPYC).", "Together these used 52 vCPU-minutes."]}}